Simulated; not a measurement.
{"formula": "ScRhSb", "space_group": "F-43m", "property": "plasma frequency and Fermi velocity", "method": {"name": "r²SCAN", "program": "The DFT code and BoltzTraP2 26.3.1", "known_error": "In our tests on 28 metals, its plasma frequencies missed the measured ones by 13% in the median and were mostly too high, most of all in the magnets Fe and FeSn, at 1.7 and 2.6 times the measured."}, "notes": ["BoltzTraP2 interpolated the bands from 120 irreducible k-points. The sums over the Fermi surface are at 300 K, without spin–orbit coupling. The plasma frequency is Drude's, unscreened. All electrons are taken to have one mean free path λ, which isn't calculated. Correlations that make electrons heavier are left out."], "structure": {"cell": {"a": 6.285}, "sites": [["Sc", "4a", 0, 0, 0], ["Rh", "4c", 0.25, 0.25, 0.25], ["Sb", "4b", 0.5, 0.5, 0.5]], "relaxed_in": "r²SCAN", "starting_structure": "a calculated one, made by putting other elements into a structure from the Materials Project or the Crystallography Open Database and relaxing it with the learned potential PET-OMat"}, "values": {"plasma_frequency_eV": 4.43, "rms_fermi_velocity_1e5_m_per_s": 4.23, "resistivity_times_mean_free_path_1e-16_ohm_m2": 11.4}, "ground_state": {"method": "r²SCAN", "program": "dft", "energy_above_hull_meV_per_atom": 0, "magnetic_order": "none"}, "notes_on_the_results": {"notes": ["On their own k-mesh, these sums have 0.87 states per eV and atom at the Fermi level."]}, "run_times": {"this_property": ["r²SCAN single point with band energies, 3 runs (3 atoms, 9×9×9 k-mesh): from 7 s (bands at 56 k-points) to 11 s (bands at 320 k-points) on 4 vCPUs (AMD EPYC), summing to 26 s.", "BoltzTraP2, band interpolation and Boltzmann transport, 2 runs (3 atoms, 3 bands): 5 s (56 irreducible k-points) and 8 s (120 irreducible k-points) on 4 vCPUs (AMD EPYC).", "Together these used 2.6 vCPU-minutes."]}}